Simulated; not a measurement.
{"formula": "ScCo4Ge2", "space_group": "P4_2/mnm", "property": "magnetic moments under pressure", "method": {"name": "r²SCAN, from cells of slightly less and more volume with the shape and atoms relaxed, at 0 K", "program": "dft", "known_error": "In our tests of r²SCAN on three strongly magnetic metals, the net moment's fall with pressure was within 12% of the measured one in two of them, but three times too small in YFe₂, and in 29 crystals whose d ln m/d ln V was 1 or more, another meta-GGA found no magnetic order in half, and typically differed by a factor of two in the rest."}, "notes": ["The remaining notes are on the crystal's structure and ground state.", "r²SCAN puts the magnetic metals Cr, Fe and Co too low in energy beside many of their compounds, so one that has been made can seem unstable, most of all where that element is among its competing phases.", "r²SCAN can give a metal moments that are too large, or that the real one lacks, and can choose the wrong order."], "caution": "Some of these results are doubtful; see the notes after them.", "structure": {"cell": {"a": 6.918, "c": 3.911}, "sites": [["Sc", "2a", 0, 0, 0], ["Co", "8i", 0.1433, 0.5988, 0], ["Ge", "4f", 0.2879, 0.2879, 0]], "relaxed_in": "r²SCAN", "starting_structure": "a calculated one from the Alexandria database"}, "values": {"log_moment_slope_with_log_volume": 1.2, "hydrostatic_bulk_modulus_GPa": 152}, "ground_state": {"method": "r²SCAN", "program": "dft", "energy_above_hull_meV_per_atom": 49, "magnetic_order": "ferromagnetic"}, "notes_on_the_results": {"notes": ["With 2% less and more volume (steps of 0.02 in ln V), and the shape and atoms relaxed, in the same magnetic order, the pressure changes by +3.17 and −2.89 GPa, which is a bulk modulus of 152 GPa. Each 1% of volume changes a by 0.33% and c by 0.34%.", "The integral of the spin density's size, which is 1.08 μB per atom, changes by −2.43% when squeezed and by +2.37% when stretched, so d ln m/d ln V is 1.20. The net moment changes by −0.153 and +0.152 μB per formula unit.", "Its elastic constants didn't settle whether the structure is mechanically stable, and these results are for it with its symmetry kept."]}, "run_times": {"this_property": ["r²SCAN relaxation in a fixed cell, 5 runs (14 atoms, 450 k-points, spin-polarised): from 24 s (1 step) to 75 s (3 steps) on 16 vCPUs (Intel Xeon), summing to 4.2 min."]}}